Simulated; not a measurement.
{"property": "hyperfine couplings of a paramagnetic defect, as ESR and ENDOR would see them", "host": "monoclinic HfO₂", "formula": "HfO2", "defect": "Sn on a site of Hf", "symbol": "Sn_Hf", "charge": -1, "spin_S": "1/2", "method": "Every coupling is calculated by DFT, and not measured, in the plane-wave PAW program VASP 6.6.1 (a patched build), with the tensors as in Szász, Hornos, Marsman and Gali (Phys. Rev. B 88, 075202). Each is under its method's name: the screened hybrid HSE06; DD-PBE0, an unscreened hybrid with a share of 1/ε∞ = 0.22 of exact exchange (with ε∞ from r²SCAN in our DFT code); the meta-GGA r²SCAN; or the GGA PBEsol. With less exact exchange a trapped carrier tends to spread further. The cell has 144 sites, on r²SCAN's lattice from our DFT code, with the Γ point alone, a cutoff of 400 eV and the PAW files Hf_sv, O and Sn_d_GW. The starting structure and the spin came from an earlier search over sites, shapes and spins, in r²SCAN and HSE06 in our DFT code. HSE06 relaxed it at that spin, aiming at forces under 0.05 eV/Å. Each method was then made self-consistent at that one structure and spin, from HSE06's orbitals. The contact term includes VASP's perturbative term for the core's polarisation at O, which VASP finds with a GGA's potential in every method. It leaves out the frozen core's polarisation at Hf and Sn. No quadrupole coupling is given for Hf, as the field gradient there depends too much on the PAW file or on spin–orbit coupling. The calculation is scalar-relativistic, with no spin–orbit coupling, and so has no g shift and no orbital term. It has no vibrations either. Nuclear spins, moments and abundances are from EasySpin's table, after Stone (IAEA INDC(NDS)-0658 and 0650).", "lab_check": "For nuclei other than transition-metal guests' own, the method passed its check against 73 measured couplings of 45 centres: HSE06's median error in a coupling's size was 7%, with 65 within 30%. DD-PBE0's was 7%, r²SCAN's 10% and PBEsol's 19%. HSE06's median error in 16 measured quadrupole couplings' sizes was 8%, and 58 of 71 centres had the point group of their source's model. Signs weren't checked, and many of the measured values were read from abstracts or from others' tables. Another 8 measured centres have no finished calculation.", "known_error": "In tests in HSE06 on a few centres, the largest coupling of the atom with the most spin changed by up to 7% in a cell twice as large (5 centres, in SiC, AlN, Si₃N₄ and HfO₂), by up to 3% with a higher cutoff and finer grids (9 centres), and by under 1% when relaxed further (10). In the first two of those tests, weaker couplings changed by up to 11% and 6%. All of those were at the Γ point. For five more centres in smaller cells of InGaZnO₄, In₂O₃ and ZnO, three of them at a mean-value point, the higher cutoff and finer grids changed none by over 4%. In narrower gaps the spin reaches further, and the errors are larger: for Se⁺ in Si, in PBEsol, 512 sites on a mesh changed the nearest Si's coupling by about 20%, and a weaker one by over a factor of two. Each PAW file was tested on a few small radicals or free ions, against all-electron X2C in PySCF in the same functional, with the coupling's operator by our own code. Each isotope below has VASP's error in a for the worst test with s-like spin, and for the worst with pure p or d spin, whose a comes from polarisation alone, where there was such a test. Those errors are percentages of the all-electron HSE06 value, and a positive one lies on the side away from zero. With p or d spin, much of r²SCAN's and PBEsol's difference from HSE06 in a is this error in the core's treatment, so b and the atoms' spins compare the functionals more fairly. The field gradients weren't tested in that way. Quadrupole couplings of B, Zn, Ga, Ge and In may be somewhat off. Searching 61 defects again, with three times the random moves, found a lower state at 7 of their 183 stable charges (4%).", "definitions": "Couplings are for H = S·A·I, with the state's whole spin S, and include the sign of the isotope's magnetic moment. The isotropic part a is the contact term. The axial part b is half of the dipolar principal value of largest size, so an axial tensor has a + 2b along its axis and a − b across it. At g = 2, 28.0 MHz splits a line by 1 mT. Vzz is the electric field gradient's principal value of largest size, and η is |Vxx − Vyy|/|Vzz|. In the methods other than HSE06, b and Vzz are from the principal values whose axes lie nearest to HSE06's. An atom's spin is the net spin, in electrons, of all the space that is nearer to it than to any other atom, so a vacancy's is shared among its neighbours. The parts by angular momentum are those within its PAW sphere, which misses much of a diffuse orbital and can take in some of a neighbour's. Places are in Å from the defect's middle. They and the axes are in the Cartesian frame of the primitive cell below. A small v is a vacancy.", "notes": ["In the search this charge was never the lowest, at any Fermi level in the gap, so it would be seen only out of equilibrium, as after light or irradiation."], "structure_in_HSE06": {"in_words": "One Sn lies on a 7-fold site of Hf, with 7 O at 2.06 to 2.51 Å.", "atoms_as_element_x_y_z_spin": ["Sn 0.00 0.00 0.00 0.41", "O 1.75 -1.07 0.28 0.06", "O 1.09 1.61 -0.79 0.07", "O 0.68 0.70 1.92 0.04", "O -0.81 -1.52 -1.55 0.09", "O -1.26 -1.60 1.20 0.06", "O -1.75 1.22 1.02 0.06", "O -1.31 1.17 -1.79 0.05"]}, "spin_on_all_atoms_by_element": {"HSE06": {"Hf": 0.08, "O": 0.5, "Sn": 0.41}, "DD-PBE0": {"Hf": 0.09, "O": 0.51, "Sn": 0.41}, "r²SCAN": {"Hf": 0.1, "O": 0.5, "Sn": 0.4}, "PBEsol": {"Hf": 0.12, "O": 0.53, "Sn": 0.36}}, "isotopes": {"¹¹⁹Sn": {"I": "1/2", "γ/2π_MHz/T": -15.966, "natural_abundance_percent": 8.59, "tests_on_radicals": {"with s-like spin": {"all_electron_a_in_HSE06_MHz": -4108, "VASP's_error_percent": {"HSE06": -2, "r²SCAN": -3, "PBEsol": 4}}, "with pure p spin": {"all_electron_a_in_HSE06_MHz": -1134, "VASP's_error_percent": {"HSE06": -9, "r²SCAN": -22, "PBEsol": 8}}, "VASP's_error_in_b_in_HSE06_percent": 0}}, "¹⁷O": {"I": "5/2", "γ/2π_MHz/T": -5.774, "Q_barn": -0.0256, "natural_abundance_percent": 0.038, "tests_on_radicals": {"with s-like spin": {"all_electron_a_in_HSE06_MHz": -275, "VASP's_error_percent": {"HSE06": 3, "r²SCAN": 15, "PBEsol": 6}}, "with pure p spin": {"all_electron_a_in_HSE06_MHz": -58.8, "VASP's_error_percent": {"HSE06": 5, "r²SCAN": 69, "PBEsol": 19}}, "VASP's_error_in_b_in_HSE06_percent": 2}}, "¹⁷⁷Hf": {"I": "7/2", "γ/2π_MHz/T": 1.728, "Q_barn": 3.37, "natural_abundance_percent": 18.6, "tests_on_radicals": {"with pure d spin": "none", "with s-like spin": {"all_electron_a_in_HSE06_MHz": 511, "VASP's_error_percent": {"HSE06": 10, "r²SCAN": 10, "PBEsol": 12}}, "VASP's_error_in_b_in_HSE06_percent": -7}}}, "about_the_shells": "No symmetry was imposed on the runs. The approximate point group has those of the crystal's operations that keep the nearby atoms within 0.07 Å (0.2 Å in a flexible network, if its bonds match), and the main spins and their couplings within 15%, in HSE06 or on a mesh if one was run. Spins and tensors are averaged over it, since the supercell and its k-point often have less symmetry than the defect. Where they split like nuclei by more than that, the group found is too low. A shell is the nuclei of one element that lie about as far from the defect's middle and whose principal values match within about 5% of the largest, by symmetry or by chance. Its values are their mean, and its place, neighbours and axis are those of one of them. Only the defect's own atoms, those with the most spin and the most strongly coupled are given, and none that lies nearly as close to the defect's image in the next cell. The values are for one frozen structure, whose spin can be gathered on fewer atoms than ESR finds. A real centre that hops or tunnels between like distortions shows their average, and one on another of the host's sites may differ.", "approximate_point_group": "C1", "shells": [{"nucleus": "¹¹⁹Sn", "count": 1, "role": "the defect's own and the one with the most spin in HSE06", "place_Å": "0.00 0.00 0.00", "neighbours": "6 O at 2.06 to 2.37 Å", "spin_on_each_atom": {"HSE06": 0.413, "DD-PBE0": 0.407, "r²SCAN": 0.396, "PBEsol": 0.356}, "spin_in_its_sphere_in_HSE06": {"s": 0.531, "p": 0.044, "d": -0.003, "f": 0.002}, "isotropic_a_MHz": {"HSE06": -25721, "DD-PBE0": -25504, "r²SCAN": -26738, "PBEsol": -22808}, "axial_b_MHz": {"HSE06": -73.0, "DD-PBE0": -71.3, "r²SCAN": -69.4, "PBEsol": -57.6}, "principal_values_in_HSE06_MHz": [-25867, -25653, -25644]}, {"nucleus": "¹⁷O", "count": 1, "place_Å": "-0.81 -1.52 -1.55", "from_the_nearest_atom_with_the_most_spin_Å": 2.31, "neighbours": "3 Hf at 2.12 to 2.19 Å and 1 Sn at 2.31 Å", "spin_on_each_atom": {"HSE06": 0.093, "DD-PBE0": 0.093, "r²SCAN": 0.091, "PBEsol": 0.089}, "spin_in_its_sphere_in_HSE06": {"s": 0.012, "p": 0.059}, "isotropic_a_MHz": {"HSE06": -105, "DD-PBE0": -103, "r²SCAN": -104, "PBEsol": -87.1}, "core's_part_of_a_in_HSE06_MHz": 8.44, "axial_b_MHz": {"HSE06": -12.0, "DD-PBE0": -12.0, "r²SCAN": -11.7, "PBEsol": -11.1}, "principal_values_in_HSE06_MHz": [-129, -93.0, -92.6], "axis_of_b_in_HSE06": "0.35 0.66 0.67", "quadrupole_coupling_eQVzz/h_MHz": {"HSE06": -0.81, "DD-PBE0": -0.82, "r²SCAN": -0.85, "PBEsol": -1.0}, "η_in_HSE06": 0.37}, {"nucleus": "¹⁷O", "count": 1, "place_Å": "1.09 1.61 -0.79", "from_the_nearest_atom_with_the_most_spin_Å": 2.09, "neighbours": "2 Hf at 2.02 to 2.10 Å and 1 Sn at 2.09 Å", "spin_on_each_atom": {"HSE06": 0.068, "DD-PBE0": 0.068, "r²SCAN": 0.066, "PBEsol": 0.067}, "spin_in_its_sphere_in_HSE06": {"s": 0.009, "p": 0.049}, "isotropic_a_MHz": {"HSE06": -77.3, "DD-PBE0": -76.6, "r²SCAN": -75.9, "PBEsol": -67.2}, "core's_part_of_a_in_HSE06_MHz": 7.17, "axial_b_MHz": {"HSE06": -10.1, "DD-PBE0": -10.1, "r²SCAN": -9.68, "PBEsol": -9.38}, "principal_values_in_HSE06_MHz": [-97.5, -67.5, -66.9], "axis_of_b_in_HSE06": "0.52 0.80 -0.30", "quadrupole_coupling_eQVzz/h_MHz": {"HSE06": -2.69, "DD-PBE0": -2.67, "r²SCAN": -2.58, "PBEsol": -2.66}, "η_in_HSE06": 0.5}, {"nucleus": "¹⁷O", "count": 1, "place_Å": "1.75 -1.07 0.28", "from_the_nearest_atom_with_the_most_spin_Å": 2.06, "neighbours": "2 Hf at 2.01 to 2.10 Å and 1 Sn at 2.06 Å", "spin_on_each_atom": {"HSE06": 0.061, "DD-PBE0": 0.061, "r²SCAN": 0.06, "PBEsol": 0.063}, "spin_in_its_sphere_in_HSE06": {"s": 0.007, "p": 0.046}, "isotropic_a_MHz": {"HSE06": -63.4, "DD-PBE0": -63.1, "r²SCAN": -62.8, "PBEsol": -57.1}, "core's_part_of_a_in_HSE06_MHz": 6.9, "axial_b_MHz": {"HSE06": -9.48, "DD-PBE0": -9.55, "r²SCAN": -9.26, "PBEsol": -9.21}, "principal_values_in_HSE06_MHz": [-82.4, -54.0, -53.9], "axis_of_b_in_HSE06": "0.90 -0.33 0.30", "quadrupole_coupling_eQVzz/h_MHz": {"HSE06": -2.06, "DD-PBE0": -2.04, "r²SCAN": -1.93, "PBEsol": -2.0}, "η_in_HSE06": 0.55}, {"nucleus": "¹⁷O", "count": 1, "place_Å": "-1.26 -1.60 1.20", "from_the_nearest_atom_with_the_most_spin_Å": 2.36, "neighbours": "3 Hf at 2.09 to 2.21 Å and 1 Sn at 2.36 Å", "spin_on_each_atom": {"HSE06": 0.056, "DD-PBE0": 0.056, "r²SCAN": 0.054, "PBEsol": 0.054}, "spin_in_its_sphere_in_HSE06": {"s": 0.007, "p": 0.029}, "isotropic_a_MHz": {"HSE06": -61.5, "DD-PBE0": -60.8, "r²SCAN": -60.6, "PBEsol": -52.0}, "core's_part_of_a_in_HSE06_MHz": 3.95, "axial_b_MHz": {"HSE06": -6.15, "DD-PBE0": -6.18, "r²SCAN": -5.86, "PBEsol": -5.64}, "principal_values_in_HSE06_MHz": [-73.8, -55.5, -55.2], "axis_of_b_in_HSE06": "0.46 0.72 -0.52", "quadrupole_coupling_eQVzz/h_MHz": {"HSE06": -1.34, "DD-PBE0": -1.36, "r²SCAN": -1.43, "PBEsol": -1.5}, "η_in_HSE06": 0.19}, {"nucleus": "¹⁷O", "count": 1, "place_Å": "-1.75 1.22 1.02", "from_the_nearest_atom_with_the_most_spin_Å": 2.37, "neighbours": "3 Hf at 2.11 to 2.20 Å and 1 Sn at 2.37 Å", "spin_on_each_atom": {"HSE06": 0.062, "DD-PBE0": 0.063, "r²SCAN": 0.06, "PBEsol": 0.059}, "spin_in_its_sphere_in_HSE06": {"s": 0.006, "p": 0.036}, "isotropic_a_MHz": {"HSE06": -51.4, "DD-PBE0": -50.6, "r²SCAN": -51.6, "PBEsol": -41.4}, "core's_part_of_a_in_HSE06_MHz": 5.35, "axial_b_MHz": {"HSE06": -7.56, "DD-PBE0": -7.57, "r²SCAN": -7.12, "PBEsol": -6.69}, "principal_values_in_HSE06_MHz": [-66.5, -44.0, -43.8], "axis_of_b_in_HSE06": "-0.58 0.55 0.60", "quadrupole_coupling_eQVzz/h_MHz": {"HSE06": -0.7, "DD-PBE0": -0.72, "r²SCAN": -0.85, "PBEsol": -0.9}, "η_in_HSE06": 0.78}, {"nucleus": "¹⁷O", "count": 1, "place_Å": "-1.31 1.17 -1.79", "from_the_nearest_atom_with_the_most_spin_Å": 2.51, "neighbours": "3 Hf at 2.11 to 2.18 Å", "spin_on_each_atom": {"HSE06": 0.051, "DD-PBE0": 0.051, "r²SCAN": 0.05, "PBEsol": 0.05}, "spin_in_its_sphere_in_HSE06": {"s": 0.004, "p": 0.029}, "isotropic_a_MHz": {"HSE06": -36.5, "DD-PBE0": -35.8, "r²SCAN": -37.3, "PBEsol": -28.4}, "core's_part_of_a_in_HSE06_MHz": 4.58, "axial_b_MHz": {"HSE06": -6.35, "DD-PBE0": -6.38, "r²SCAN": -6.27, "PBEsol": -6.02}, "principal_values_in_HSE06_MHz": [-49.2, -30.2, -30.1], "axis_of_b_in_HSE06": "0.37 -0.50 0.78", "quadrupole_coupling_eQVzz/h_MHz": {"HSE06": 1.15, "DD-PBE0": 1.12, "r²SCAN": 1.05, "PBEsol": 0.85}, "η_in_HSE06": 0.66}, {"nucleus": "¹⁷⁷Hf", "count": 2, "place_Å": "0.32 -2.98 -2.65", "from_the_nearest_atom_with_the_most_spin_Å": 4.0, "neighbours": "7 O at 2.06 to 2.23 Å", "spin_on_each_atom": {"HSE06": 0.009, "DD-PBE0": 0.01, "r²SCAN": 0.011, "PBEsol": 0.012}, "spin_in_its_sphere_in_HSE06": {"d": 0.009}, "isotropic_a_MHz": {"HSE06": 6.98, "DD-PBE0": 7.11, "r²SCAN": 5.79, "PBEsol": 7.02}, "axial_b_MHz": {"HSE06": 0.75, "DD-PBE0": 0.76, "r²SCAN": 0.7, "PBEsol": 0.81}, "principal_values_in_HSE06_MHz": [8.48, 6.46, 6.01], "axis_of_b_in_HSE06": "0.80 -0.53 -0.29"}], "agreement_between_methods": {"about": "Each is against HSE06. The overlap is 1 − Σ|s − s′|/Σ(|s| + |s′|) over all atoms, and is 1 where their spins are the same. The counts and the mean are over the shells above that have a principal value of 5 MHz or more in HSE06, and the mean is of the changes' sizes, in the principal value whose axis lies nearest to that of HSE06's largest. DD-PBE0 has nearly HSE06's share of exact exchange in this host, so their agreement is little test.", "DD-PBE0": {"overlap_of_the_atoms'_spins": 0.99, "shells_with_the_same_sign_of_a": "8 of 8", "same_strongest_shell": true, "mean_change_in_the_largest_principal_value_percent": 1}, "r²SCAN": {"overlap_of_the_atoms'_spins": 0.97, "shells_with_the_same_sign_of_a": "8 of 8", "same_strongest_shell": true, "mean_change_in_the_largest_principal_value_percent": 4}, "PBEsol": {"overlap_of_the_atoms'_spins": 0.93, "shells_with_the_same_sign_of_a": "8 of 8", "same_strongest_shell": true, "mean_change_in_the_largest_principal_value_percent": 12}}, "host_crystal": {"space_group": "P2_1/c", "primitive_cell_Å": ["5.1136 0.0000 -0.0068", "0.0000 5.1816 0.0000", "-0.8647 0.0000 5.2237"], "supercell_matrix": [[-1, 2, -1], [1, 2, 1], [2, -1, -1]], "nearest_image_Å": 12.4}, "run_times": ["a rough start in PBEsol or PBEsol+U, an HSE06 relaxation, and the couplings in HSE06 and then in the three other methods, in VASP (144 atoms): 11,345 s on 16 vCPUs (AMD EPYC)."]}